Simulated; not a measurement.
{"formula": "ZnTiO3", "space_group": "R-3c", "property": "Seebeck coefficient against doping and temperature", "of": {"carriers": "holes"}, "method": {"name": "Boltzmann equation at a constant relaxation time, on r²SCAN's bands with spin–orbit coupling", "program": "The DFT code and BoltzTraP2 26.3.1", "known_error": "In our only tests with gaps over 1 eV in r²SCAN, on three oxides and TiCoSb, whose gaps reach 2.2 eV, it fell short of all 14 measured coefficients, typically by a third."}, "notes": ["BoltzTraP2 interpolated the bands from 292 k-points that symmetry leaves distinct, and misses further points near the edges by about 3 meV.", "Each mass is that of one parabolic band with as many holes and the same conductivity or Seebeck coefficient.", "The values without an axis are for grains of all orientations side by side.", "While one sign of carrier conducts, the coefficient depends on how the relaxation time changes with energy, and not on its length. The second set of values has scattering in proportion to the density of states, which in doped crystals missed measurements by more, nearly always falling short, and sometimes had the wrong sign.", "Doping only moves the Fermi level in the static crystal's bands, which is crude at 10²¹ per cm³. Phonon drag and polarons are left out, and whether the crystal can be so doped or so heated isn't calculated.", "The remaining notes are on the crystal's structure and ground state.", "The gap in r²SCAN is typically 20 to 30% too narrow, by our tests."], "caution": "Some of these results are doubtful; see the notes after them.", "values": {"net_doping_per_cm3": [1e+18, 1e+19, 1e+20, 1e+21], "seebeck_coefficient_microvolt_per_K": {"300 K": [672, 475, 282, 132], "600 K": [794, 596, 400, 217], "900 K": [857, 659, 461, 269]}, "seebeck_coefficient_with_scattering_by_density_of_states_microvolt_per_K": {"300 K": [592, 395, 201, 69], "600 K": [710, 512, 317, 148], "900 K": [780, 582, 385, 200]}, "seebeck_coefficient_by_axis_microvolt_per_K": {"a": {"300 K": [678, 480, 288, 133], "600 K": [795, 597, 400, 216], "900 K": [854, 656, 458, 266]}, "c": {"300 K": [654, 457, 266, 128], "600 K": [793, 595, 399, 222], "900 K": [867, 669, 471, 282]}}, "conductivity_over_relaxation_time_1e18_per_ohm_m_s": {"300 K": [0.015, 0.14, 1.4, 12], "600 K": [0.012, 0.12, 1.2, 11], "900 K": [0.011, 0.11, 1.1, 11]}, "conductivity_over_relaxation_time_by_axis_1e18_per_ohm_m_s": {"a": {"300 K": [0.017, 0.17, 1.6, 14], "600 K": [0.014, 0.14, 1.4, 13], "900 K": [0.013, 0.13, 1.3, 13]}, "c": {"300 K": [0.01, 0.1, 0.96, 7.1], "600 K": [0.0076, 0.076, 0.76, 7.1], "900 K": [0.0072, 0.072, 0.72, 7.1]}}, "fermi_level_below_the_valence_band_top_eV": {"300 K": [-0.14, -0.08, -0.01, 0.07], "600 K": [-0.34, -0.22, -0.1, 0.03], "900 K": [-0.57, -0.39, -0.21, -0.02]}, "conductivity_mass_in_electron_masses": {"300 K": [1.9, 1.9, 2.0, 2.4], "600 K": [2.4, 2.4, 2.4, 2.5], "900 K": [2.6, 2.6, 2.6, 2.6]}, "seebeck_mass_in_electron_masses": {"300 K": [4.0, 4.0, 4.1, 5.1], "600 K": [5.1, 5.2, 5.2, 5.6], "900 K": [5.6, 5.6, 5.6, 5.7]}, "highest_power_factor_over_relaxation_time_1e10_W_per_m_K2_s": {"300 K": 20, "600 K": 53, "900 K": 78}, "doping_at_that_power_factor_per_cm3": {"300 K": 1e+21, "600 K": 1e+21, "900 K": 1e+21}, "seebeck_coefficient_at_that_power_factor_microvolt_per_K": {"300 K": 132, "600 K": 217, "900 K": 269}, "gap_of_these_bands_eV": 2.77}, "structure": {"cell": {"a": 5.123, "c": 13.504}, "sites": [["Zn", "6a", 0, 0, 0.25], ["Ti", "6b", 0, 0, 0], ["O", "18e", 0.376, 0, 0.25]], "relaxed_in": "r²SCAN", "starting_structure": "a guess, made by putting other elements into a known structure and scaling its cell"}, "ground_state": {"method": "r²SCAN", "program": "dft", "energy_above_hull_meV_per_atom": 67, "magnetic_order": "none"}, "notes_on_the_results": {"notes": ["The bands have a gap of 2.77 eV, against a gap of 2.77 eV without spin–orbit coupling.", "Within 0.3 eV of their top, the valence bands have maxima at a point near k = (0, 0, 0.39) (2 valleys), at a point near k = (0, 0, 0.54) (2 valleys, 0.02 eV lower), at Γ (one valley, 0.15 eV lower) and at the zone-boundary point k = (0, 0, 1.5) (one valley, 0.29 eV lower). Here k is in the reciprocal axes of the conventional cell. Valleys with a barrier of under 15 meV between them count as one.", "The highest power factor is sought among the dopings of 10¹⁷ to 10²¹ per cm³ that give the coefficient the carriers' own sign, and leave the Fermi level within 0.5 eV of the gap. At 300, 600 and 900 K it is still rising at one of those limits.", "The remaining notes are on the crystal's structure and ground state.", "Another structure of this formula, one from the Materials Project in space group R-3, lies 58 meV per atom below the crystal."]}, "run_times": {"this_property": ["r²SCAN+SOC single point with band energies, 3 runs (10 atoms, 108 k-points): from 8 s (bands at 49 k-points) to 15 s (bands at 178 k-points) on 16 vCPUs (AMD EPYC), summing to 31 s.", "BoltzTraP2, band interpolation and Boltzmann transport (10 atoms, 13 bands, 292 irreducible k-points): 12 s on 4 vCPUs (Intel Xeon).", "BoltzTraP2, band interpolation and search for valleys (10 atoms, 13 bands, 292 irreducible k-points): 4 s on 4 vCPUs (Intel Xeon).", "Together these used 9.3 vCPU-minutes."]}}